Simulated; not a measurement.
{"film": "Al3Sc", "face": "Al₃Sc(111)", "precursor": "Sc(MeCp)3", "co_reactants": ["Al(C2H5)3"], "abbreviations": {"MeCpH": "1-methylcyclopentadiene, C6H8", "MeCp": "methylcyclopentadienyl, C6H7"}, "about": "A calculated cycle of thermal atomic layer deposition (ALD), in growth on one face of the film itself, so it says nothing of nucleation on another material. Its values are calculated, and use a measurement only where they say so. The precursor and the process may never have been tried, and volatility wasn't calculated. * marks an adsorbed species, (g) a gas and (s) a solid. Formulas show which atoms are joined, and no multiple bonds.", "caveat": "In rev-vdW-DF2's tests of this slab with Cl, CO and an adatom, a finer k-mesh than the energies' moved an energy of adsorption by up to 0.03 eV (2.3%), a wider cell (where the site was the same) by 0.04 eV (2.8%), and more held layers by 0.11 eV (7.6%), where the percentages are of those energies' mean size.", "series": ["Thermal ALD on Al₃Sc(111) with Al(C2H5)3, in which the metal's precursor changes", "Thermal ALD on Al₃Sc(111) from Sc(MeCp)3, in which the co-reactant changes", "Thermal ALD from Sc(MeCp)3 and Al(C2H5)3, in which the film or its face changes"], "conditions": "Sc(MeCp)3 at 10 Pa for 2 s, then Al(C2H5)3 at 100 Pa for 10 s, each followed by 5 s in vacuum. Single Al(C2H5)3 units are in equilibrium with larger molecules, which are taken to land as such units with no barrier.", "method": {"slab": "The slab was cut from the crystal at rev-vdW-DF2's lattice (a = 4.094 Å), and is 7.3 Å thick, with its lowest 50% of atoms held and Al and Sc outermost. In rev-vdW-DF2 it had the lowest surface energy of 9 endings of 5 low-index faces that aren't polar, each in its smallest cell, at chemical potentials midway between those of the film's equilibria with its two neighbouring solids.", "dft": "Plane-wave PAW DFT in our DFT code. Each adsorbed fragment and each step was calculated alone on a slab about 11 to 14 Å wide. Learned potentials proposed poses and paths, and rev-vdW-DF2 gave the structures and the adsorbates' harmonic vibrations. r²SCAN+rVV10, optB88-vdW and RPBE are single points on those. optB88-vdW is close kin to rev-vdW-DF2, so their agreement shows little. RPBE has no dispersion, and can leave a molecule unbound on those structures, which acts as a false barrier to its landing, so its kinetics means little for bulky precursors.", "network": "The steps were listed by rule: the loss of each ligand, the scissions of small fragments, chosen transfers of H and of ligands, and the ways to volatile products. A step outside that list may be faster. A metal complex or silane that any of our cycles doses is taken only in the pose in which it lands, even where a step makes it on the face. Some have a form that is lower by 0.2 to about 2 eV, so such a step can be far too slow. A larger ligand breaks down only by the one or two routes that a rough search with the learned potential PET-MAD found easiest, and takes H in one order. That choice matters: for one Ru precursor, adding other cycles' carbon fragments cut the growth 7 to 600 times, and the precursor's own deposition thousands of times. The co-reactant by itself runs on all this cycle's steps, which depend on the precursor's ligands, so its own deposit, and whether growth counts as self-limited, can differ greatly between cycles on one face.", "rates": "Harmonic transition-state theory, on the adsorbates' own modes less a saddle's lowest, with those under 50 cm⁻¹ raised to that, and ideal gases with their full entropy. There's no tunnelling, and equivalent paths count once. Diffusion and a molecule's landing in its adsorbed state are assumed to have no barrier. An atom joins or leaves a solid, with no barrier, as a bare adatom. On a flat face a lone one usually lies well above the solid, so the last ligand may leave more easily at a real step or island. A metal atom can also do so with one of the face's O, as at a kink, and in a further run with one halogen. Either can give etching, which may or may not be real. Where DFT's layers of a compound film's own elements, or of Al or Zn, gather into islands, atoms also pass straight between those and the solids, which can speed etching as well as growth, though a step's values are a lone adatom's. Other atoms first have to leave theirs.", "simulation": "Our own mean-field rate equations, with 15 sites a nm² and nothing fitted to measurements, ran from the clean face for up to 100 cycles. Residues can go on building up for thousands, so even a growth that isn't marked as still changing may later fall, or stop. By-products never return, one with a metal, Si or B but no C or H leaves no faster than its vapour pressure in that functional allows (where it isn't also a reactant, and the calculated solids and 100 Pa of O2 can make it up; RPBE's is often many powers of ten above the others', and can give false etching), and the face keeps its structure. In a cycle, residues stay on top and block the face, and a solid that their chemical potentials favour is only noted. The precursor was also run by itself, on the steps that all its cycles on this face share, and once more with its metal's carbides, nitrides, oxides and phosphides free to grow and one atomic layer of the film within reach. Any carbon of its own can also become graphite, with no barrier, in a third such run, and in no other. In those three its own O, and its N except on a nitride, are crowded as its other fragments are. No other solid has a surface of its own, so the model can miss the growth of an oxide that ends a real window. The cycles ended sooner only where they repeated exactly, or were very slow to integrate. Any others are marked as still changing if their deposit varied by over 5% plus 0.005 atoms a nm² in the last 30, unless they swing. A swing's mean can depend on the time steps. The metal and each calculated compound of the film's two elements can grow, with no barrier to nucleation or to mixing, though a bare metal atom reaches a compound only through its pure solid, and one atomic layer of the earlier film can react in each cycle, or in the whole of a reactant's run by itself. Many windows rest on that depth. Bare foreign adatoms that are under 1e-20 a site name no solid, unless the face also holds islands of them, or bare carbon chains.", "crowding": "A fragment's binding weakens as in DFT's layers of it, or of one with the same two or more atoms other than H, and steeply beyond the densest, which a small cell can make too sharp for a large ligand. Any other, and NH3, is raised by the layer's spreading pressure times its van der Waals footprint, and if it's volatile by at most its binding. Any attraction in DFT's layers is left out, unless single atoms gather into islands. A gas with a calculated vapour pressure counts as volatile above 1e-4 Pa, a sharp switch that can itself start or stop the growth. Only this cycle's own layers lend their curves, so another cycle on this face may crowd the same fragment differently. A molecule that may lie on top of the layer takes almost no room, so one that evaporates slowly can pile up past a layer. A metal complex's saddle is raised as its reactants are, and any other by the mean of its two sides. There are no hydrogen bonds between unlike species, so NH3 and H2O are hindered too much. In 5678 of our rev-vdW-DF2 calculations of a fragment or a saddle in a layer of another, made after this rule was chosen, the mean rise was 0.52 eV, and 0.80 eV by this rule, whose mean error was 0.50 eV (77% of the rises' mean size). 40% of those layers were of O, CO, Cl or F, and 75% on pure metals. A full layer can jam, since a step's products need their whole size in it, which can give a false lack of growth. Growth can be very sensitive to those sizes: making one residue 7% smaller cut one cycle's a hundredfold, and giving fragments that differ only in H their own sizes, in place of one, moved some onsets by over 200 K, in several functionals alike. The model also assumes that H crowds only H, that bare metal atoms crowd only each other, that a co-reactant's own O, N, halogen, Si, B, Al or Zn species crowd only each other (but for O beside a halide or oxide precursor), and that all the rest crowd each other. In DFT's layers those groups do crowd each other. The assumption stands in for a real layer's defects and for reactions on top of it, so the groups' amounts can add up to more than a real face holds. One further run has a single group. Where a layer was calculated in two cells, and its lone fragment binds more strongly in the wider one than in the narrower, that gain is left out, as is any smaller repulsion."}, "checks_against_measurements": ["This model missed our pass mark against published processes (70% of each outcome right, and temperatures within 50 K, better than guessing their median and 75% in order). So did an earlier version, whose cases guided its changes. It ran at its own doses, on flat faces, and is fitted to no case, but wasn't built blind to any. Growth counted, self-limited or not, at any temperature that the paper tried, unless one foreign solid stayed favoured. The figures are rev-vdW-DF2's. Its new cases are too few for a pass. Of 6 processes that grew the metal, it grew it in 3, but all of those are just old cases with one more dose. In 6 that grew an oxide or a nitride, it grew no metal, but nothing else either. For 7 precursors, its temperatures of decomposition were a mean 219 K from the published ones (42% of the absolute temperature; +162 K with its sign), or 120 K (23%; +40 K) if their carbon can become graphite, against 85 K for guessing their median. Many of the published ones are only upper bounds, and one is disputed. On the old cases, which are no test of the changes, it grew the metal in 19 of the 24 that did (RPBE in 4, and rev-vdW-DF2 in 2 if every adsorbate crowds every other), and wrongly in 3 of the 11 that didn't. It was off by 78 K (16%; +58 K) in 18 lowest reported temperatures of growth, against 47 K for guessing, and by 267 K (50%; +255 K) in 8 of decomposition, or 126 K (24%; +37 K) with graphite, against 86 K. Temperatures outside 50 to 650 °C count as those ends, and without graphite 9 of the 15 precursors didn't decompose below 650 °C. Most of the processes that grew the metal burn the ligands of Ru, Rh or Ir, and none confirms the model's growth from a chloride, or of a silicide or an aluminide.", "Against the tabulated enthalpies of 26 whole reactions of 12 precursors (halides, carbonyls and RuO₄), for each molecule of precursor, the mean absolute error was 1.57 eV (47% of the mean size) in rev-vdW-DF2, 1.59 (47%) in r²SCAN+rVV10, 1.94 (57%) in optB88-vdW and 1.76 (52%) in RPBE. Every one was too far uphill in every method, so the methods' spread doesn't show this error. VASP repeated three of them in all but RPBE, and was a further 0.05 to 0.36 eV uphill (2% to 13% of the error). In rev-vdW-DF2, 93 differences between them of over 0.3 eV (5.1 on average) were 15% off, and 95% had the right sign. So rev-vdW-DF2 missed our pass mark (0.5 eV and 15%). For 3 that burn two precursors' ligands, the mean absolute error was 5.53 eV (8.9% of the mean size) in rev-vdW-DF2, 4.46 (7.1%) in r²SCAN+rVV10, 5.67 (9.1%) in optB88-vdW and 4.88 (7.8%) in RPBE. So rev-vdW-DF2 missed our pass mark (the same).", "Against 15 barriers of small molecules on Ru, Rh, Ir and NiAl, derived from measurements (three are those of functionals that match molecular beams, one of them RPBE), the mean absolute error was 0.41 eV (46% of the mean size) in rev-vdW-DF2, 0.50 (55%) in r²SCAN+rVV10, 0.35 (39%) in optB88-vdW and 0.16 (18%) in RPBE. On average rev-vdW-DF2 put the 7 from the gas 0.56 eV (77%) too low, the 5 splittings on the surface 0.29 eV (31%) too low and the 3 recombinations 0.28 eV (22%) too high. In rev-vdW-DF2, 29 differences between them of over 0.2 eV (0.87 on average) were 58% off, and 86% had the right sign. So rev-vdW-DF2 missed our pass mark (0.2 eV and 25%, with differences under 50% off and 85% right in sign). RPBE met it. Trends between faces are barely tested. No measured case had a halogen, a precursor or a large ligand, or was on Mo or a silicide.", "Against 9 binding energies of H, O and small molecules on Ru, Rh and Ir, derived from measurements, the mean absolute error was 0.33 eV (29% of the mean size) in rev-vdW-DF2, 0.49 (43%) in r²SCAN+rVV10, 0.33 (29%) in optB88-vdW and 0.29 (25%) in RPBE. In rev-vdW-DF2, all of them were too strong. RPBE's error is mostly that of NH₃ and two alkanes, which it binds too weakly or not at all. In rev-vdW-DF2, 7 differences between them of over 0.2 eV (0.61 on average) were 25% off, and 100% had the right sign. So rev-vdW-DF2 missed our pass mark (0.2 eV and 25%, with differences under 50% off and 85% right in sign). Trends between faces are barely tested. No measured case had a halogen, a precursor or a large ligand, or was on Mo or a compound."], "this_network": {"fragments": 52, "steps": {"with a saddle": 67, "with an estimated top": 3}, "layers": 10}, "how_steps_are_given": "Each functional's list is the reaction energy and the barrier (electronic, in eV), and log10 of the rate constant per second at 200, 300 and 400 °C. All are for the bare face, and count from reactants that lie apart, so crowding changes them. A rate is the constant times each reactant's coverage, and a landing's is for one site at its dose's pressure. The bonds and the prefactor are rev-vdW-DF2's, and the prefactor goes with the electronic barrier at 300 °C. The lists of fastest steps rank only scissions, chosen transfers and desorption, and not additions or most other reverse steps, which may be faster.", "cycle": {"simulation": "rev-vdW-DF2's at 400 °C", "outcome": "the cycles deposit an excess of the co-reactant's metal, with solid C favoured; the co-reactant by itself, from the clean face, goes on depositing its own metal", "route": "A closed route for one unit of film, which doesn't run at any useful rate. It's pieced together from the commonest steps in any of that simulation's cycles, with a preference for taking up a co-reactant and for ordinary by-products.", "net": {"reaction": "Sc(MeCp)3(g) + 3 Al(C2H5)3(g) → Al3Sc(s) + 3 cyclo[C(CH2)CHCHCHCH](g) + 9 C2H4(g) + 6 H2(g)", "electronic energy, and free energy at 200, 300 and 400 °C with each gas at 1 bar, in eV": {"rev-vdW-DF2": [13.38, 2.86, 1.04, -0.78], "r²SCAN+rVV10": [15.01, 4.49, 2.66, 0.85], "optB88-vdW": [13.62, 3.1, 1.27, -0.54], "RPBE": [11.27, 0.75, -1.07, -2.88]}, "agreement": "The functionals disagree on the sign at 300 °C, where they differ by up to 3.73 eV, or 247% of its mean size.", "by_other_methods": {"about": "Enthalpy at 298 K, partly from measurement. The gases and the solid's free atoms are in each method, in Gaussians, with rev-vdW-DF2's vibrations. The atoms condense by their elements' measured enthalpies of sublimation (CRC Handbook, 2000), and a compound forms from its elements in rev-vdW-DF2. It has no spin–orbit coupling, whose lowering of a heavy atom would put deposition further downhill. No rate or simulation uses it. Against the tabulated enthalpies of 12 reductions of gaseous halides and oxides by H₂, the mean absolute error was 0.46 eV (20% of the mean size) in ωB97M-V, 0.55 (23%) in ωB97M(2) and 0.35 (15%) in CCSD(T). So ωB97M-V missed our pass mark (0.5 eV and 15%). On the 26 reactions by which the slabs' methods were checked, the mean absolute error was 0.72 eV (21% of the mean size) in ωB97M-V, 0.85 (25%) in ωB97M(2) and 0.32 (9.4%) in CCSD(T). On the 3 that burn ligands, the mean absolute error was 1.68 eV (2.7% of the mean size) in ωB97M-V, 1.68 (2.7%) in ωB97M(2) and 0.32 (2.1%) in CCSD(T) (on the 1 that gave a value). No scored case had Rh or Ir.", "enthalpy_at_25_°C_eV": {"CCSD(T)": 12.2, "ωB97M-V": 12.98, "ωB97M(2)": 12.99}}}, "doses": [{"dose": "Sc(MeCp)3", "sum": "Sc(MeCp)3(g) + 3 Al* → Al3Sc(s) + 3 cyclo[C(CH2)CHCHCHCH](g) + 3/2 H2(g)", "steps": [{"step": "Sc(MeCp)3(g) → Sc(MeCp)3*", "rev-vdW-DF2": [-1.63, 0.0, 3.7, 3.6, 3.6], "r²SCAN+rVV10": [-1.64, 0.0, 3.7, 3.6, 3.6], "optB88-vdW": [-1.71, 0.0, 3.7, 3.6, 3.6], "RPBE": [-0.14, 0.0, -1.6, -1.6, -1.7]}, {"step": "Sc(MeCp)3* → Sc(MeCp)2* + (MeCp)*", "note": "Its top isn't a converged saddle, but is held where a learned potential's was.", "rev-vdW-DF2": [-0.78, 4.6, 6.0, 7.0], "r²SCAN+rVV10": [-0.76, 0.86, 3.9, 5.4, 6.4], "optB88-vdW": [-0.67, 0.84, 4.1, 5.6, 6.6], "RPBE": [-0.15, 1.33, -1.2, 1.2, 2.9], "log10_prefactor": 12.9}, {"step": "Sc(MeCp)2* → Sc(MeCp)* + (MeCp)*", "note": "Its top is the highest of several saddles.", "rev-vdW-DF2": [-0.1, 0.54, 7.4, 8.4, 9.2], "r²SCAN+rVV10": [-0.1, 0.64, 6.4, 7.6, 8.4], "optB88-vdW": [-0.07, 0.54, 7.5, 8.5, 9.2], "RPBE": [-0.3, 0.35, 9.4, 10.1, 10.6], "bonds_at_the_saddle": "Sc–C 4.23 Å", "log10_prefactor": 13.2}, {"step": "Sc(MeCp)* → Sc(cyclo[C(CH2)CHCHCHCH])* + H*", "rev-vdW-DF2": [0.21, 1.0, 3.6, 5.2, 6.4], "r²SCAN+rVV10": [0.19, 1.09, 2.7, 4.5, 5.7], "optB88-vdW": [0.23, 1.03, 3.3, 4.9, 6.1], "RPBE": [0.54, 1.14, 2.1, 4.0, 5.3], "bonds_at_the_saddle": "C–H 1.75 Å", "log10_prefactor": 14.0}, {"step": "Sc(cyclo[C(CH2)CHCHCHCH])* → Sc* + cyclo[C(CH2)CHCHCHCH]*", "note": "Its top is the highest of several saddles.", "rev-vdW-DF2": [1.16, 1.93, -7.4, -3.8, -1.3], "r²SCAN+rVV10": [1.39, 2.31, -11.5, -7.2, -4.2], "optB88-vdW": [1.19, 1.94, -7.6, -4.0, -1.4], "RPBE": [1.44, 2.21, -10.5, -6.3, -3.4], "bonds_at_the_saddle": "Sc–C 4.13 Å", "log10_prefactor": 13.1}, {"step": "(MeCp)* → cyclo[C(CH2)CHCHCHCH]* + H*", "times": "2", "rev-vdW-DF2": [0.07, 1.32, 0.5, 2.6, 4.2], "r²SCAN+rVV10": [0.02, 1.33, 0.4, 2.5, 4.1], "optB88-vdW": [0.08, 1.35, 0.2, 2.4, 3.9], "RPBE": [0.29, 1.45, -1.0, 1.4, 3.2], "bonds_at_the_saddle": "C–H 1.65 Å", "log10_prefactor": 14.2}, {"step": "cyclo[C(CH2)CHCHCHCH]* → cyclo[C(CH2)CHCHCHCH](g)", "times": "3", "rev-vdW-DF2": [2.49, 2.49, -7.9, -3.4, -0.3], "r²SCAN+rVV10": [2.62, 2.62, -9.3, -4.6, -1.3], "optB88-vdW": [2.45, 2.45, -7.4, -3.0, 0.0], "RPBE": [1.2, 1.2, 5.8, 7.9, 9.3], "log10_prefactor": 18.5}, {"step": "2 H* → H2*", "times": "3/2", "note": "Its top is the highest of several saddles.", "rev-vdW-DF2": [0.59, 1.05, 2.3, 4.3, 5.6], "r²SCAN+rVV10": [0.71, 1.14, 1.3, 3.5, 4.9], "optB88-vdW": [0.6, 1.1, 1.8, 3.8, 5.2], "RPBE": [0.52, 1.03, 2.5, 4.4, 5.8], "bonds_at_the_saddle": "H–H 1.01 Å", "log10_prefactor": 13.5}, {"step": "H2* → H2(g)", "times": "3/2", "rev-vdW-DF2": [0.28, 0.28, 11.8, 12.1, 12.3], "r²SCAN+rVV10": [0.3, 0.3, 11.5, 11.9, 12.2], "optB88-vdW": [0.27, 0.27, 11.9, 12.2, 12.4], "RPBE": [0.09, 0.09, 13.0, 13.1, 13.1], "log10_prefactor": 14.6}, {"step": "Sc* → Sc(s)", "reaction_energy_eV": {"rev-vdW-DF2": -0.43, "r²SCAN+rVV10": -0.4, "optB88-vdW": -0.45, "RPBE": -0.41}}, {"step": "1/3 Sc(s) + Al* → 1/3 Al3Sc(s)", "times": "3", "reaction_energy_eV": {"rev-vdW-DF2": -0.69, "r²SCAN+rVV10": -0.7, "optB88-vdW": -0.63, "RPBE": -0.69}}]}, {"dose": "Al(C2H5)3", "sum": "3 Al(C2H5)3(g) → 3 Al* + 9 C2H4(g) + 9/2 H2(g)", "steps": [{"step": "Al(C2H5)3(g) → Al(C2H5)3*", "times": "3", "rev-vdW-DF2": [-1.43, 0.0, 4.9, 4.8, 4.8], "r²SCAN+rVV10": [-1.47, 0.0, 4.9, 4.8, 4.8], "optB88-vdW": [-1.49, 0.0, 4.9, 4.8, 4.8], "RPBE": [-0.05, 0.0, -0.3, -0.2, -0.2]}, {"step": "Al(C2H5)3* → Al(C2H5)2* + C2H5*", "times": "3", "rev-vdW-DF2": [-0.34, 0.18, 10.1, 10.4, 10.7], "r²SCAN+rVV10": [-0.45, 0.13, 10.6, 10.9, 11.0], "optB88-vdW": [-0.25, 0.21, 9.7, 10.1, 10.4], "RPBE": [-0.36, 0.24, 9.4, 9.9, 10.2], "bonds_at_the_saddle": "Al–C 2.63 Å", "log10_prefactor": 12.0}, {"step": "Al(C2H5)2* → Al(C2H5)* + C2H5*", "times": "3", "rev-vdW-DF2": [0.02, 0.78, 3.9, 5.3, 6.3], "r²SCAN+rVV10": [-0.1, 0.72, 4.6, 5.9, 6.8], "optB88-vdW": [0.07, 0.83, 3.4, 4.9, 6.0], "RPBE": [0.06, 0.93, 2.4, 4.1, 5.2], "bonds_at_the_saddle": "Al–C 2.52 Å", "log10_prefactor": 12.2}, {"step": "Al(C2H5)* → Al* + C2H5*", "times": "3", "rev-vdW-DF2": [0.2, 1.14, 1.5, 3.5, 4.9], "r²SCAN+rVV10": [0.19, 1.31, -0.3, 2.0, 3.7], "optB88-vdW": [0.25, 1.14, 1.5, 3.5, 4.9], "RPBE": [0.58, 1.38, -1.1, 1.4, 3.2], "bonds_at_the_saddle": "Al–C 2.93 Å", "log10_prefactor": 13.5}, {"step": "C2H5* → C2H4* + H*", "times": "9", "rev-vdW-DF2": [0.0, 0.81, 6.4, 7.7, 8.7], "r²SCAN+rVV10": [-0.04, 0.92, 5.2, 6.7, 7.8], "optB88-vdW": [-0.01, 0.8, 6.5, 7.8, 8.7], "RPBE": [0.17, 0.78, 6.6, 7.9, 8.8], "bonds_at_the_saddle": "C–H 1.54 Å", "log10_prefactor": 14.8}, {"step": "C2H4* → C2H4(g)", "times": "9", "rev-vdW-DF2": [0.99, 0.99, 6.5, 8.3, 9.5], "r²SCAN+rVV10": [1.14, 1.14, 4.9, 6.9, 8.3], "optB88-vdW": [0.96, 0.96, 6.8, 8.5, 9.7], "RPBE": [0.26, 0.26, 13.0, 13.1, 13.1], "log10_prefactor": 17.0}, {"step": "2 H* → H2*", "times": "9/2", "values": "as above"}, {"step": "H2* → H2(g)", "times": "9/2", "values": "as above"}]}]}, "competing_reactions": {"fastest_steps_of_each_reactant_and_ligand": {"Sc(MeCp)3*": [{"step": "Sc(MeCp)3* → Sc(MeCp)2* + (MeCp)*", "values": "as above"}, {"step": "Sc(MeCp)3* → Sc(MeCp)3(g)", "rev-vdW-DF2": [1.63, 1.63, 2.3, 5.2, 7.2], "r²SCAN+rVV10": [1.64, 1.64, 2.2, 5.1, 7.1], "optB88-vdW": [1.71, 1.71, 1.5, 4.5, 6.7], "RPBE": [0.14, 0.14, 13.0, 13.1, 13.1], "log10_prefactor": 19.5}, {"step": "Sc(MeCp)3* → Sc(cyclo[C(CH2)CHCHCHCH])(MeCp)2* + H*", "rev-vdW-DF2": [-0.34, 1.21, 2.1, 4.1, 5.5], "r²SCAN+rVV10": [-0.32, 1.26, 1.5, 3.6, 5.0], "optB88-vdW": [-0.29, 1.23, 1.9, 3.9, 5.3], "RPBE": [0.68, 1.27, 1.4, 3.5, 5.0], "bonds_at_the_saddle": "C–H 1.68 Å", "log10_prefactor": 14.7}], "Al(C2H5)3*": [{"step": "Al(C2H5)3* → Al(C2H5)2* + C2H5*", "values": "as above"}, {"step": "Al(C2H5)3* → Al(C2H5)3(g)", "rev-vdW-DF2": [1.43, 1.43, 3.5, 6.0, 7.8], "r²SCAN+rVV10": [1.47, 1.47, 3.1, 5.7, 7.5], "optB88-vdW": [1.49, 1.49, 2.8, 5.5, 7.3], "RPBE": [0.05, 0.05, 13.0, 13.1, 13.1], "log10_prefactor": 18.6}], "(MeCp)*": [{"step": "(MeCp)* → cyclo[C(CH2)CHCHCHCH]* + H*", "values": "as above"}], "C2H5*": [{"step": "C2H5* → C2H4* + H*", "values": "as above"}, {"step": "C2H5* → CH3CH* + H*", "rev-vdW-DF2": [-0.35, 0.89, 4.8, 6.2, 7.3], "r²SCAN+rVV10": [-0.41, 0.94, 4.4, 5.9, 7.0], "optB88-vdW": [-0.37, 0.93, 4.5, 6.0, 7.0], "RPBE": [-0.22, 1.0, 3.7, 5.3, 6.5], "bonds_at_the_saddle": "C–H 1.61 Å", "log10_prefactor": 14.1}, {"step": "C2H5* → CH2* + CH3*", "rev-vdW-DF2": [-0.26, 1.8, -5.0, -1.8, 0.5], "r²SCAN+rVV10": [-0.33, 1.92, -6.3, -2.9, -0.4], "optB88-vdW": [-0.3, 1.76, -4.6, -1.5, 0.8], "RPBE": [-0.13, 1.81, -5.1, -1.8, 0.5], "bonds_at_the_saddle": "C–C 2.18 Å", "log10_prefactor": 14.1}]}, "the_precursor_alone": {"about": "One dose and purge of the precursor on the clean face at 400 °C, in rev-vdW-DF2's simulation.", "gases_given_off_less_taken_up_per_nm2": {"H2(g)": 5.8, "Sc(MeCp)3(g)": -0.82, "cyclo[C(CH2)CHCHCHCH](g)": 0.33}, "left_on_each_nm2": {"C2*": 3.8, "C*": 1.7, "Sc(cyclo[C(CH2)CHCHCHCH])*": 0.57, "Al*": 0.16}, "one_of_its_routes": "Sc(MeCp)3(g) → Sc(cyclo[C(CH2)CHCHCHCH])* + 2 cyclo[C(CH2)CHCHCHCH](g) + 3/2 H2(g)", "steps": [{"step": "Sc(MeCp)3(g) → Sc(MeCp)3*", "values": "as above"}, {"step": "Sc(MeCp)3* → Sc(MeCp)2* + (MeCp)*", "values": "as above"}, {"step": "Sc(MeCp)2* → Sc(MeCp)* + (MeCp)*", "values": "as above"}, {"step": "Sc(MeCp)* → Sc(cyclo[C(CH2)CHCHCHCH])* + H*", "values": "as above"}, {"step": "(MeCp)* → cyclo[C(CH2)CHCHCHCH]* + H*", "times": "2", "values": "as above"}, {"step": "cyclo[C(CH2)CHCHCHCH]* → cyclo[C(CH2)CHCHCHCH](g)", "times": "2", "values": "as above"}, {"step": "2 H* → H2*", "times": "3/2", "values": "as above"}, {"step": "H2* → H2(g)", "times": "3/2", "values": "as above"}]}, "by_thermodynamics": {"about": "Each reactant's most favourable overall reaction by itself or with the film, whatever its rate, among the calculated solids and this network's gases, by rev-vdW-DF2's free energy at 300 °C.", "Sc(MeCp)3": {"reaction": "8 Al3Sc(s) + Sc(MeCp)3(g) → 6 Al4C3(s) + 9 ScH2(s) + 3/2 H2(g)", "electronic energy, and free energy at 200, 300 and 400 °C with each gas at 1 bar, in eV": {"rev-vdW-DF2": [-10.09, -10.74, -10.38, -10.03], "r²SCAN+rVV10": [-12.29, -12.94, -12.57, -12.22], "optB88-vdW": [-13.68, -14.34, -13.97, -13.62], "RPBE": [-1.08, -1.73, -1.36, -1.01]}, "agreement": "The functionals agree on the sign at 300 °C, where they differ by up to 12.61 eV, or 132% of its mean size."}, "Al(C2H5)3": {"reaction": "7/3 Al3Sc(s) + Al(C2H5)3(g) → 2 Al4C3(s) + 7/3 ScH2(s) + 31/6 H2(g)", "electronic energy, and free energy at 200, 300 and 400 °C with each gas at 1 bar, in eV": {"rev-vdW-DF2": [-1.56, -4.49, -4.79, -5.09], "r²SCAN+rVV10": [-1.94, -4.86, -5.16, -5.47], "optB88-vdW": [-2.59, -5.52, -5.81, -6.12], "RPBE": [1.66, -1.27, -1.56, -1.87]}, "agreement": "The functionals agree on the sign at 300 °C, where they differ by up to 4.25 eV, or 98% of its mean size."}}, "decomposition_in_the_gas": {"method": "Single points in Gaussian bases in our DFT code, on PBE0-D3(BJ) structures, for the single steps that a search with the learned potential OrbMol-v2 found likeliest. Saddles have transition-state theory's rates, and bonds that break without one a ceiling, from rejoining at every collision. The rates are for 10 Pa of the vapour in 100 Pa of N2, and are forward ones alone, so less is lost where the products rejoin. Surfaces, chains and routes of several steps aren't counted, and can be far faster. Against 5 measured rates of silanes' and aluminium alkyls' eliminations at high pressure, the rates were off by a mean factor of 18.1 in ωB97M-V, 19.8 in PBE0-D3(BJ) and 86.0 in r²SCAN-D4. As free-energy barriers, in ωB97M-V, 8 differences between them of over 0.2 eV (0.68 on average) were 29% off, and 100% had the right sign. So ωB97M-V missed our pass mark (tenfold, with differences under 50% off and 85% right in sign). No transition metal's rate was checked, nor the slowing at low pressure. These rates aren't in the simulation.", "Sc(MeCp)3": {"fastest_at_400_°C": "Sc(MeCp)3 → Sc(MeCp)2 + MeCp", "doubts": ["The total lacks Sc(MeCp)3 → ScH(MeCp)2 + cyclo[C(CH2)CHCHCHCH], which has no rate but may be faster."], "log10 of a ceiling on the calculated channels' forward rate per second at 200, 300 and 400 °C": {"ωB97M-V": [-8.9, -5.0, -1.7], "PBE0-D3(BJ)": [-5.7, -2.4, -0.1], "r²SCAN-D4": [-4.4, -1.4, 0.8], "ωB97M(2)": [-8.0, -4.4, -1.8], "CCSD(T)": [-7.2, -3.8, -1.3]}}, "Al(C2H5)3": {"fastest_at_400_°C": "Al(C2H5)3 → AlH(C2H5)2 + C2H4", "log10 of the calculated channels' forward rate per second at 200, 300 and 400 °C": {"ωB97M-V": [-1.5, 1.0, 2.8], "PBE0-D3(BJ)": [-0.8, 1.6, 3.3], "r²SCAN-D4": [0.5, 2.6, 4.2], "ωB97M(2)": [-2.0, 0.6, 2.4], "CCSD(T)": [-1.8, 0.8, 2.6]}}}}, "simulated_growth": {"about": "Simulated every 25 °C. Growth is the metal's atoms a nm² in the last cycle, and counts from 0.15. It's unlimited, as in chemical vapour deposition, if it's over 30 or if a dose of the precursor by itself still deposits over a quarter as much after 200 to 1,900 s of it, on the shared steps, which lack any traps or routes that this cycle's add. That deposit may then still be changing, by tenfold or more. What one reactant deposits otherwise is named at about that share, and etching is a net loss of the metal. Such rates assume an endless supply of gas. Self-limited growth needn't be saturated, since the cycle may clear the residues that stop a reactant by itself. A window is where growth is self-limited, the metal's share of the deposit is within 9 at.% of the film's, the precursor doesn't go on depositing with its residues, and no foreign solid is named. One is named only if it's favoured at the end of every dose (in unlimited growth, of the precursor's), among the elements and the incomplete set of compounds, nearly all binary, that were calculated. The face also has to hold over one atom a nm² of each of its foreign elements, even if only in whole ligands, so a solid may be favoured within a window too. Of several, the one that gains most for each of its atoms is named, though another may be more stable. All four functionals put every checked deposition from a halide, a carbonyl or RuO4 too far uphill, by about half of its enthalpy's mean size, so a lack of growth, or etching, may be false even where they agree.", "doubt": "Any metal from the precursor by itself grows at this compound face's rates, though it would soon cover the face, so such growth may be false. As the precursor lands, a ligand already lets go of much of its hold on the metal, so its binding includes that, and its first barriers aren't those of the whole molecule. Whether a search finds such a form is partly chance, and can make similar precursors' binding differ by over 2 eV. The precursor's carbon has no sink in the model's main runs, so any that stays shuts the face, and limits the growth by assumption. A lack of deposition by the precursor alone, or a window's upper end, is therefore no sign that it's stable. In the other limit, if its carbon can also become graphite with no barrier, which may be too easy, the precursor alone first goes on depositing at 375 °C in rev-vdW-DF2. Only bare C atoms and chains become graphite, so any other fragments can jam the face, and delay that by over 100 K.", "rev-vdW-DF2": {"outcomes": {"50 °C": "no growth of Al3Sc, with solid Al4C3 favoured", "75 to 275 °C": "no growth of Al3Sc, with solid C favoured", "300 °C": "no growth of Al3Sc, with solid C favoured; the co-reactant by itself, from the clean face, goes on depositing its own metal", "325 to 650 °C": "the cycles deposit an excess of the co-reactant's metal, with solid C favoured; the co-reactant by itself, from the clean face, goes on depositing its own metal"}, "°C": [100, 150, 200, 250, 300, 350, 400], "Sc in a cycle": [0, 0, 0, 0, 0, 0, 0], "Al in a cycle": [0, 0, 0, 0, 0.53, 1.9, 10], "Sc from the precursor alone, with no sink for its carbon": [0, 0, 0, 0, 0, 0.012, 0.015], "Sc from the precursor alone, if its residues can form solids, and its carbon graphite, with no barrier": [0, 0, 0, 0, 0, 0.064, 0.83], "atoms from Al(C2H5)3 alone, in one dose after a long exposure of the clean face": [0.011, 0, 0, 0.0057, 0.32, 0.5, 12], "still_changing_in_the_last_cycle": "300 to 350 °C", "where_the_layer_swings_from_cycle_to_cycle_so_that_the_last_ones'_mean_is_given": "275 °C", "C left in broken ligands by its first dose": [1.8, 11, 13, 16, 17, 16, 13], "at_300_°C_where_the_cycles_give_no_growth": {"left_on_each_nm2": {"Al*": 14, "Al(C2H5)*": 3.1, "cyclo[CCCHCHCH]*": 1.8, "C2*": 1.5}, "most_limiting_step": "None was confirmed. Making Sc(cyclo[C(CH2)CHCHCHCH])* → Sc* + cyclo[C(CH2)CHCHCHCH]* ten times faster both ways raises the growth a few cycles later from 0.0023 to 0.018, the most of 21 tried that pile up no residue, but that gain fades. Over the last 20 of 200 more cycles the mean growth is 7.9e-05 with that haste, and 0.0013 without. No other step was followed so long."}}, "r²SCAN+rVV10": {"outcomes": {"50 °C": "no growth of Al3Sc, with solid Al4C3 favoured", "75 to 325 °C": "no growth of Al3Sc, with solid C favoured", "350 to 375 °C": "no growth of Al3Sc, with solid C favoured; the co-reactant by itself, from the clean face, goes on depositing its own metal", "400 to 650 °C": "the cycles deposit an excess of the co-reactant's metal, with solid C favoured; the co-reactant by itself, from the clean face, goes on depositing its own metal"}, "°C": [100, 150, 200, 250, 300, 350, 400], "Sc in a cycle": [0, 0, 0, 0, 0, 0, 0], "Al in a cycle": [0, 0, 0, 0, 0, 0.13, 1.9], "Sc from the precursor alone, with no sink for its carbon": [0, 0, 0, 0, 0, 0, 0], "Sc from the precursor alone, if its residues can form solids, and its carbon graphite, with no barrier": [0, 0, 0, 0, 0, 0, 0], "atoms from Al(C2H5)3 alone, in one dose after a long exposure of the clean face": [0, 0, 0, 0, 0, 0.17, 2.1], "C left in broken ligands by its first dose": [1.2, 5.5, 12, 15, 17, 16, 13], "at_375_°C_where_the_cycles_give_no_growth": {"left_on_each_nm2": {"Al*": 14, "Al(C2H5)*": 2.4, "C2*": 2.3, "C*": 1.2}, "most_limiting_step": "Sc(cyclo[C(CH2)CHCHCHCH])* → Sc* + cyclo[C(CH2)CHCHCHCH]*, in the dose and purge of Al(C2H5)3. Its barrier on the bare face is 2.31 eV. Made ten times faster both ways, it raises the growth a few cycles later from 0.00025 to 0.0024, the most of 21 tried that pile up no residue. Over the last 20 of 200 more cycles the mean growth is 0.0014 with that haste, and 0.00023 without. It makes a bare adatom, which real growth may not need."}}, "optB88-vdW": {"outcomes": {"50 to 100 °C": "no growth of Al3Sc, with solid Al4C3 favoured", "125 to 275 °C": "no growth of Al3Sc, with solid C favoured", "300 °C": "no growth of Al3Sc, with solid C favoured; the co-reactant by itself, from the clean face, goes on depositing its own metal", "325 to 400 °C": "the cycles deposit an excess of the co-reactant's metal, with solid C favoured; the co-reactant by itself, from the clean face, goes on depositing its own metal", "425 to 650 °C": "the cycles deposit an excess of the co-reactant's metal, with solid C favoured; the co-reactant by itself, from the clean face, goes on depositing its own metal; the precursor by itself deposits more if its residues can form Sc2C3"}, "°C": [100, 150, 200, 250, 300, 350, 400], "Sc in a cycle": [0, 0, 0, 0, 0, 0, 0], "Al in a cycle": [0.024, 0, 0, 0, 0.44, 1.4, 7.4], "Sc from the precursor alone, with no sink for its carbon": [0, 0, 0, 0, 0, 0.014, 0.023], "the same if its residues can form solids": [0, 0, 0, 0, 0, 0.026, 0.12], "Sc from the precursor alone, if its residues can form solids, and its carbon graphite, with no barrier": [0, 0, 0, 0, 0, 0.046, 0.63], "atoms from Al(C2H5)3 alone, in one dose after a long exposure of the clean face": [0.021, 0.0052, 0, 0.0054, 0.17, 1.1, 7.4], "still_changing_in_the_last_cycle": "100, 300 and 350 °C", "C left in broken ligands by its first dose": [1.7, 9.8, 13, 14, 15, 15, 12], "at_300_°C_where_the_cycles_give_no_growth": {"left_on_each_nm2": {"Al*": 14, "Al(C2H5)*": 3.9, "C2*": 2.4, "Sc(cyclo[C(CH2)CHCHCHCH])*": 0.86}, "most_limiting_step": "None was confirmed. Making Sc(cyclo[C(CH2)CHCHCHCH])* → Sc* + cyclo[C(CH2)CHCHCHCH]* ten times faster both ways raises the growth a few cycles later from 0.002 to 0.017, the most of 23 tried that pile up no residue, but that gain fades. Over the last 20 of 200 more cycles the mean growth is 0.00063 with that haste, and 0.0014 without. No other step was followed so long."}}, "RPBE": {"outcomes": {"50 to 425 °C": "no growth of Al3Sc", "450 to 650 °C": "no growth of Al3Sc; the co-reactant by itself, from the clean face, goes on depositing its own metal"}, "°C": [100, 150, 200, 250, 300, 350, 400], "Sc in a cycle": [0, 0, 0, 0, 0, 0, 0], "Al in a cycle": [0, 0, 0, 0, 0, 0, 0.0052], "Sc from the precursor alone, with no sink for its carbon": [0, 0, 0, 0, 0, 0, 0], "Sc from the precursor alone, if its residues can form solids, and its carbon graphite, with no barrier": [0, 0, 0, 0, 0, 0, 0], "still_changing_in_the_last_cycle": "425 to 475 °C", "C left in broken ligands by its first dose": [0, 0, 0, 0, 0, 0, 0], "at_400_°C_where_the_cycles_give_no_growth": {"left_on_each_nm2": {"Al*": 12, "C*": 0.27}}}, "rev-vdW-DF2, if every adsorbate crowds every other": {"50 to 100 °C": "no growth of Al3Sc, with solid Al4C3 favoured", "125 to 350 °C": "no growth of Al3Sc, with solid C favoured", "375 °C": "no growth of Al3Sc, with solid C favoured; the co-reactant by itself, from the clean face, goes on depositing its own metal", "400 to 650 °C": "the cycles deposit an excess of the co-reactant's metal, with solid C favoured; the co-reactant by itself, from the clean face, goes on depositing its own metal; the precursor by itself deposits more if its residues can form Sc2C3"}}, "one_simulated_cycle": {"about": "Cycle 52 of rev-vdW-DF2's simulation at 400 °C, on each nm². Only the largest amounts are given.", "doses": [{"dose": "Sc(MeCp)3", "gases_given_off_less_taken_up": {"H2(g)": 0.15, "C2H4(g)": 0.13, "C2H2(g)": 0.016}, "left_after_its_purge": {"Al*": 14, "C2*": 5.9, "C*": 0.51, "cyclo[CCCHCHCH]*": 0.29, "CCHCHCC*": 0.13, "Al(C2H5)*": 0.12}, "change_in_solids": {"Al(s)": 0.15}}, {"dose": "Al(C2H5)3", "gases_given_off_less_taken_up": {"C2H4(g)": 30, "H2(g)": 17, "Al(C2H5)3(g)": -10, "C2H2(g)": 1.4}, "left_after_its_purge": {"Al*": 14, "C2*": 5.8, "C*": 0.53, "cyclo[CCCHCHCH]*": 0.37, "Al(C2H5)*": 0.27, "CCHCHCC*": 0.08}, "change_in_solids": {"Al(s)": 10}}]}, "simulated_window_up_to_400_°C": {"rev-vdW-DF2": "none", "r²SCAN+rVV10": "none", "optB88-vdW": "none", "RPBE": "none", "agreement": "No functional has one.", "rev-vdW-DF2, if every adsorbate crowds every other": "none"}}